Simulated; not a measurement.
{"formula": "Al2W3O12", "space_group": "Pbcn", "property": "the optical frequencies, with the atoms that move in each", "method": {"name": "lattice dynamics at Γ, starting from the crystal as relaxed in SCAN", "program": "VASP 6.6.1", "run_in": "SCAN", "as_run": ["VASP calculated the vibrations at Γ from displacements in SCAN, for the relaxed crystal."], "in_general": "The harmonic frequencies at the zone centre of the primitive cell are calculated in the ground state's own method and magnetic order, for a metal or an insulator. They leave out the longitudinal shift, anharmonicity and the rest of the zone, so they can't show that a crystal is stable. Against 15 or more crystals' measurements, r²SCAN's and HSE06's highest frequency was typically 2 or 3% off, more if soft. Our DFT code gives the force constants, or VASP the forces on displaced atoms, from which our own scripts take them. The scripts impose the crystal's symmetry and the acoustic sum rule, and find the modes."}, "notes": ["VASP calculated the vibrations at Γ from displacements in SCAN, for the relaxed crystal."], "values": {"lowest_optical_vibration_at_Γ_in_cm⁻¹": 30, "highest_vibration_at_Γ_without_the_longitudinal_shift_in_cm⁻¹": 1070}, "structure": {"cell": {"a": 12.543, "b": 9.037, "c": 9.131}, "sites": [["Al", "8d", 0.1199, 0.2502, 0.0351], ["W", "4c", 0, 0.5239, 0.25], ["W", "8d", 0.1448, 0.1028, 0.3793], ["O", "8d", 0.0202, 0.1817, 0.4235], ["O", "8d", 0.0633, 0.3649, 0.8826], ["O", "8d", 0.0973, 0.41, 0.1663], ["O", "8d", 0.1393, 0.0905, 0.9068], ["O", "8d", 0.172, 0.1356, 0.1919], ["O", "8d", 0.2438, 0.1824, 0.4918]], "relaxed_in": "SCAN", "starting_structure": "a calculated one from the Materials Project"}, "notes_on_the_results": {"notes": ["Optical vibrations at Γ in cm⁻¹, each with the element that has the largest share of its kinetic energy: 30 (83% O), 53 (52% O), 59 (63% W), 60 (63% W), 64 (63% W), 69 (64% W), 70 (63% W), 72 (57% W), 75 (63% W), 75 (63% W), 77 (56% W), 80 (71% W), 91 (58% O), 92 (61% W), 92 (69% O), 96 (91% O), 96 (62% O), 98 (58% W), 99 (65% W), 102 (57% O), 106 (66% W), 108 (64% W), 110 (75% O), 110 (73% W), 116 (56% W), 118 (57% W), 119 (75% W), 120 (74% W), 127 (72% W), 127 (55% W), 130 (64% W), 130 (79% W), 132 (53% W), 133 (61% W), 134 (74% W), 135 (75% W), 137 (50% O), 154 (74% O), 158 (61% W), 158 (93% O), 160 (69% O), 163 (50% O), 164 (72% O), 166 (65% W), 170 (57% W), 174 (85% O), 185 (77% O), 194 (82% O), 200 (86% O), 201 (76% O), 205 (76% O), 207 (81% O), 211 (87% O), 211 (79% O), 216 (75% O), 220 (89% O), 224 (83% O), 226 (93% O), 235 (82% O), 239 (82% O), 241 (89% O), 242 (83% O), 245 (87% O), 248 (90% O), 248 (93% O), 270 (81% O), 271 (97% O), 272 (85% O), 274 (95% O), 276 (75% O), 279 (80% O), 280 (80% O), 280 (90% O), 284 (80% O), 287 (90% O), 288 (73% O), 292 (87% O), 294 (80% O), 294 (78% O), 297 (94% O), 299 (76% O), 300 (78% O), 301 (87% O), 302 (91% O), 302 (89% O), 302 (78% O), 305 (91% O), 311 (84% O), 312 (92% O), 314 (84% O), 321 (88% O), 321 (81% O), 322 (83% O), 328 (93% O), 334 (91% O), 336 (79% O), 339 (89% O), 339 (87% O), 343 (87% O), 346 (85% O), 348 (92% O), 350 (76% O), 351 (92% O), 352 (83% O), 355 (88% O), 356 (84% O), 356 (79% O), 360 (69% O), 365 (96% O), 369 (78% O), 369 (89% O), 371 (90% O), 373 (67% O), 376 (97% O), 379 (79% O), 380 (91% O), 384 (95% O), 391 (89% O), 392 (79% O), 392 (81% O), 393 (94% O), 394 (89% O), 394 (82% O), 397 (89% O), 397 (75% O), 398 (91% O), 401 (95% O), 406 (85% O), 408 (78% O), 434 (75% Al), 435 (67% Al), 441 (69% Al), 442 (68% Al), 442 (61% Al), 443 (76% Al), 445 (65% Al), 448 (66% Al), 449 (64% Al), 450 (55% Al), 451 (56% Al), 453 (65% Al), 456 (51% Al), 459 (56% Al), 463 (59% Al), 474 (54% Al), 475 (69% Al), 479 (71% Al), 481 (67% Al), 483 (70% Al), 486 (52% Al), 504 (68% Al), 517 (70% Al), 519 (70% Al), 850 (89% O), 852 (90% O), 854 (90% O), 856 (90% O), 856 (90% O), 861 (89% O), 864 (89% O), 865 (90% O), 866 (90% O), 867 (90% O), 877 (90% O), 898 (90% O), 900 (90% O), 900 (91% O), 906 (91% O), 906 (90% O), 909 (91% O), 912 (91% O), 912 (91% O), 913 (91% O), 913 (91% O), 918 (91% O), 918 (90% O), 919 (91% O), 921 (90% O), 931 (91% O), 933 (91% O), 933 (91% O), 934 (91% O), 1004 (94% O), 1009 (92% O), 1012 (96% O), 1024 (96% O), 1031 (95% O), 1045 (95% O), 1045 (98% O), 1046 (97% O), 1049 (98% O), 1051 (98% O), 1052 (93% O), 1053 (96% O), 1054 (97% O), 1058 (97% O), 1063 (96% O), 1064 (97% O), 1065 (98% O), 1069 (95% O), 1070 (100% O). In a polar crystal these are the transverse frequencies.", "Each element's frequency in cm⁻¹, if one of its atoms moved in every primitive cell, all in step, with the other atoms held, as a root mean square over sites and directions: Al 424, W 324 and O 589. The root mean square of all the frequencies at Γ, with the three acoustic ones as zero, is 534 cm⁻¹."]}, "run_times": {"this_calculation": ["VASP, SCAN forces in one displaced cell for Γ phonons, 52 runs (68 atoms, 8 k-points): 16 to 54 min each on 16 vCPUs, summing to 23 h."]}}